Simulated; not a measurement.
{"material": "amorphous SiO₂/largely crystalline HfO₂ with an oxide layer of 75% Mo and 25% P", "family": "dipole layers between amorphous silica and largely crystalline hafnia", "design": {"dopant": "Mo", "codopant": "P", "share": 25}, "added_cations_1e14_per_cm2": {"Mo": 5.44, "P": 1.81}, "method": "Learned potentials made this structure. NEP89 quenched the two films, and PET-MAD relaxed them, and then, with every mass set to 25 u, melted the middle of the stack at 5000 K, held it at 3200 K for 4.5 ps, cooled it to 1400 K in 9 ps and then to 100 K, and relaxed it. r²SCAN at 500 eV (PAW, Γ point, dipole correction) then relaxed it for up to 12 steps, towards 0.12 eV/Å. Atoms tagged 0 stayed where the potentials put them, and those tagged 2 moved as one body. The undoped stacks' and crystalline oxides' values were calculated beforehand in the DFT code, with the same PAW files. A threshold shift is the vacuum step of a blank, which is the same stack with a layer of HfO₂, less this stack's. In trials with P alone, no chain of bonds joined the silica to the hafnia in 3 of 16 cells. The shift of such a cell is that of two separate faces with the oxide between them, and not of a bonded gate stack.", "check_against_measurements": "This method missed its check: for six elements, differences between mean shifts were 0.32 V off, where 0.25 was allowed and predicting no change gives 0.44. That supports a large change's direction, and not its size. The other quantities are unchecked. No measured shift was compared for Mo. No measured shift was compared for P.", "limits": "There is no silicon channel, gate metal or fixed charge, and the layer was put at the interface by hand. The potentials have no explicit long-range electrostatics. PET-MAD's energies favour large dipoles more than r²SCAN's do, so it probably exaggerates differences between layers. The slab's free faces can set its gap. The melt's height is fixed by an assumed volume for each oxide, which the added thickness mostly repeats.", "note": "This is one small glass. Its step scatters from glass to glass by 0.6 to 1.2 V, depending on the layer, so only the mean of many is a prediction. A state's shares are as the DFT code divides it among the atoms, and another division would give other shares.", "zero_of_the_shifts": "The blank only adds HfO₂ to HfO₂, which should shift nothing, yet its vacuum step lies 0.26 ± 0.05 V from that of the stack with no layer, for an unknown cause. So the zero of these shifts is unsure by about that much, and those from the blank were mostly more negative than the measured ones. This layer's mean shift is negative from the blank and positive from the stack with no layer, so the calculation doesn't show which way it moves a threshold.", "r2SCAN": {"vacuum_step_hafnia_less_silica_eV": -0.639, "slab_gap_eV": 2.064, "highest_filled_state_shares": {"Si": 0.0, "O": 0.94, "Hf": 0.06, "Mo": 0.0, "P": 0.0}, "lowest_empty_state_shares": {"Si": 0.01, "O": 0.38, "Hf": 0.01, "Mo": 0.59, "P": 0.01}, "threshold_shift_V": -0.757, "largest_force_left_eV_per_angstrom": 0.327, "dopants": {"Mo": {"effective_coordination_number": 3.79, "oxygen_bond_angstrom": 1.783, "share_of_its_oxygens_on_Si": 0.16, "share_of_its_oxygens_on_Hf": 0.36}, "P": {"effective_coordination_number": 3.93, "oxygen_bond_angstrom": 1.542, "share_of_its_oxygens_on_Si": 0.0, "share_of_its_oxygens_on_Hf": 0.38}}, "Si_O_Si_bridges": 46, "oxygens_on_one_Si": 4, "O_O_bonds": 0}, "structure_from_the_learned_potentials": {"cell_angstrom": [10.5, 10.5, 31.0], "elements": "Si O O Si O O O O O O O O O O Si O O O O Si O Si O Si O O O Si O O Si O Si Si O O O O O Si O O Si Si Si Si Si O O O O O O Si Si O O O Si Si Si Si O O O O O O Si Si O O O O Hf O O Hf Hf O O Hf O O O O O Hf Hf O O Hf Hf O O Hf O O O O O Hf O O O Hf Hf Hf O O Hf O O O Hf O O O O O O O O Hf O Hf Hf Hf Hf O O O O O O O O Hf Hf Hf Hf O O O Mo O O O O O O O O O O Mo O P O Mo Mo Mo O O O O O O Mo O P O O O O", "tags": "1001111100110100100000001010110110011001000101000001100100111100111110012212212222211111122211212111212122211212122211221122112121112212122211111111111111111111111111111111111", "positions_angstrom": [[5.736, 5.238, 10.074], [6.033, 1.217, 6.506], [3.886, 8.082, 8.822], [3.621, 4.402, 11.846], [1.3, 1.175, 12.133], [0.906, 6.806, 12.023], [10.262, 0.51, 9.921], [7.192, 4.598, 10.179], [4.447, 2.524, 8.233], [1.002, 2.716, 5.469], [3.225, 3.004, 12.58], [7.183, 1.931, 10.97], [8.086, 0.843, 8.192], [1.248, 7.881, 9.782], [3.244, 1.565, 8.762], [6.092, 9.52, 8.038], [0.428, 4.383, 12.473], [9.304, 9.105, 8.241], [6.905, 5.936, 6.235], [1.547, 9.244, 6.073], [5.449, 5.414, 8.485], [9.769, 4.477, 8.702], [0.288, 3.91, 7.602], [2.596, 6.413, 6.196], [6.793, 0.033, 12.959], [10.462, 9.365, 5.794], [7.961, 9.998, 10.496], [6.982, 0.121, 7.208], [4.08, 5.588, 12.861], [4.77, 4.132, 10.748], [2.14, 1.703, 6.084], [8.309, 3.736, 12.327], [5.269, 6.716, 12.685], [4.805, 9.402, 9.009], [7.857, 9.764, 6.14], [9.145, 3.245, 9.619], [2.704, 8.818, 11.576], [8.753, 5.523, 8.012], [1.642, 5.239, 5.598], [2.85, 1.585, 11.896], [5.622, 3.816, 6.334], [9.032, 7.354, 6.177], [8.516, 5.862, 6.448], [7.7, 0.565, 11.722], [4.952, 2.414, 6.682], [0.018, 0.388, 11.548], [9.152, 8.893, 6.606], [4.192, 6.049, 6.177], [2.104, 0.169, 5.532], [2.278, 7.878, 5.491], [9.487, 4.816, 5.587], [2.923, 1.829, 10.298], [0.176, 9.303, 11.851], [5.515, 5.344, 6.849], [2.284, 7.912, 8.573], [5.127, 9.533, 10.587], [2.138, 6.531, 7.751], [2.01, 1.713, 7.72], [8.93, 10.363, 9.212], [1.242, 8.22, 11.351], [0.909, 5.382, 11.245], [7.969, 3.332, 10.755], [3.814, 0.082, 8.6], [1.738, 9.137, 7.677], [0.027, 5.314, 9.908], [9.194, 0.92, 12.31], [5.716, 6.534, 11.092], [3.872, 0.409, 12.44], [4.166, 9.386, 11.884], [0.465, 4.179, 6.012], [3.65, 2.209, 5.735], [4.798, 8.275, 12.861], [7.356, 10.097, 25.464], [2.108, 3.086, 25.482], [7.533, 8.356, 21.432], [2.109, 10.09, 25.47], [4.552, 6.582, 25.531], [2.177, 3.739, 18.285], [5.981, 3.086, 23.99], [9.796, 3.089, 25.528], [7.356, 3.093, 25.458], [0.736, 10.091, 23.998], [9.798, 6.593, 25.522], [0.183, 1.106, 19.294], [8.873, 4.966, 19.36], [6.228, 9.899, 21.944], [3.676, 3.404, 21.819], [4.96, 3.29, 20.194], [7.822, 4.616, 21.24], [2.108, 6.593, 25.48], [4.552, 3.08, 25.526], [0.738, 3.092, 24.007], [2.385, 4.952, 21.404], [8.733, 2.75, 21.37], [10.121, 4.84, 23.712], [4.957, 6.627, 20.073], [2.145, 8.338, 23.518], [0.834, 10.178, 21.879], [6.224, 4.98, 20.03], [3.619, 7.472, 18.715], [7.393, 8.34, 23.513], [10.158, 1.305, 21.213], [10.119, 8.342, 23.706], [1.224, 7.901, 19.598], [2.148, 4.843, 23.525], [8.651, 8.341, 25.095], [3.4, 1.333, 25.103], [6.983, 1.209, 21.426], [0.874, 6.559, 21.85], [7.394, 4.848, 23.509], [2.996, 1.404, 21.447], [4.551, 10.083, 25.528], [5.644, 2.041, 14.094], [9.798, 10.091, 25.521], [8.648, 1.341, 25.092], [7.391, 1.341, 23.506], [2.528, 5.465, 17.254], [3.421, 6.776, 21.394], [10.12, 1.344, 23.708], [4.865, 1.334, 23.706], [3.284, 9.936, 21.087], [6.098, 6.908, 21.803], [4.87, 4.837, 23.715], [3.4, 8.332, 25.104], [6.299, 3.23, 21.887], [2.109, 8.464, 21.373], [8.648, 4.84, 25.095], [9.344, 4.796, 17.36], [5.982, 10.086, 23.996], [1.036, 2.753, 21.829], [10.367, 9.339, 17.569], [4.948, 1.378, 20.875], [2.144, 1.345, 23.518], [4.868, 8.334, 23.713], [6.922, 2.192, 19.584], [7.358, 6.592, 25.474], [8.694, 6.502, 21.452], [0.739, 6.591, 24.003], [5.987, 6.587, 24.0], [3.403, 4.834, 25.108], [10.209, 6.482, 19.998], [8.714, 8.311, 19.562], [2.874, 2.351, 19.625], [7.522, 8.17, 17.296], [0.639, 0.327, 17.67], [6.352, 8.914, 15.089], [5.282, 6.72, 16.482], [8.608, 10.462, 21.327], [6.352, 8.258, 19.567], [6.334, 6.479, 13.882], [2.566, 0.051, 17.503], [0.055, 6.393, 17.887], [7.945, 5.943, 16.189], [1.15, 4.926, 19.84], [4.2, 0.372, 15.584], [2.04, 7.084, 17.864], [2.401, 4.927, 10.916], [7.54, 8.84, 18.631], [4.952, 0.829, 17.869], [6.742, 1.992, 17.801], [9.415, 4.647, 13.497], [6.67, 7.191, 15.672], [9.078, 6.284, 13.489], [2.03, 8.048, 16.502], [3.142, 2.382, 16.878], [5.587, 3.274, 17.776], [0.403, 3.614, 17.569], [9.595, 4.138, 15.15], [5.932, 0.483, 14.661], [0.069, 1.188, 16.345], [3.721, 0.968, 16.981], [3.728, 4.88, 19.668], [6.929, 0.897, 16.042], [8.151, 2.911, 17.292], [7.483, 10.355, 18.603]]}, "structure_after_r2SCAN": {"cell_angstrom": [10.5, 10.5, 31.0], "elements": "Si O O Si O O O O O O O O O O Si O O O O Si O Si O Si O O O Si O O Si O Si Si O O O O O Si O O Si Si Si Si Si O O O O O O Si Si O O O Si Si Si Si O O O O O O Si Si O O O O Hf O O Hf Hf O O Hf O O O O O Hf Hf O O Hf Hf O O Hf O O O O O Hf O O O Hf Hf Hf O O Hf O O O Hf O O O O O O O O Hf O Hf Hf Hf Hf O O O O O O O O Hf Hf Hf Hf O O O Mo O O O O O O O O O O Mo O P O Mo Mo Mo O O O O O O Mo O P O O O O", "tags": "1001111100110100100000001010110110011001000101000001100100111100111110012212212222211111122211212111212122211212122211221122112121112212122211111111111111111111111111111111111", "positions_angstrom": [[5.718, 5.211, 10.072], [6.033, 1.217, 6.506], [3.886, 8.082, 8.822], [3.615, 4.337, 11.808], [1.242, 1.119, 12.147], [1.113, 6.834, 11.986], [10.252, 0.503, 9.916], [7.19, 4.606, 10.159], [4.447, 2.524, 8.233], [1.002, 2.716, 5.469], [3.125, 2.988, 12.561], [7.15, 1.874, 10.771], [8.086, 0.843, 8.192], [1.187, 7.832, 9.728], [3.244, 1.565, 8.762], [6.092, 9.52, 8.038], [0.428, 4.446, 12.367], [9.304, 9.105, 8.241], [6.905, 5.936, 6.235], [1.547, 9.244, 6.073], [5.449, 5.414, 8.485], [9.769, 4.477, 8.702], [0.288, 3.91, 7.602], [2.596, 6.413, 6.196], [6.656, 0.045, 12.751], [10.462, 9.365, 5.794], [7.95, 9.932, 10.427], [6.982, 0.121, 7.208], [4.047, 5.492, 12.859], [4.797, 4.06, 10.746], [2.14, 1.703, 6.084], [8.279, 3.578, 12.24], [5.118, 6.715, 12.645], [4.805, 9.402, 9.009], [7.857, 9.764, 6.14], [9.139, 3.234, 9.568], [2.581, 9.123, 11.297], [8.753, 5.523, 8.012], [1.642, 5.239, 5.598], [2.773, 1.564, 11.893], [5.622, 3.816, 6.334], [9.032, 7.354, 6.177], [8.516, 5.862, 6.448], [7.641, 0.538, 11.591], [4.952, 2.414, 6.682], [-0.045, 0.35, 11.548], [9.152, 8.893, 6.606], [4.192, 6.049, 6.177], [2.104, 0.169, 5.532], [2.278, 7.878, 5.491], [9.487, 4.816, 5.587], [2.881, 1.795, 10.296], [0.078, 9.249, 11.821], [5.515, 5.344, 6.849], [2.284, 7.912, 8.573], [5.129, 9.549, 10.584], [2.138, 6.531, 7.751], [2.01, 1.713, 7.72], [8.934, 10.356, 9.192], [1.218, 8.27, 11.275], [0.988, 5.426, 11.167], [7.925, 3.282, 10.655], [3.814, 0.082, 8.6], [1.738, 9.137, 7.677], [0.038, 5.335, 9.879], [9.105, 0.882, 12.254], [5.638, 6.504, 11.081], [3.865, 0.432, 12.461], [4.073, 9.427, 11.805], [0.465, 4.179, 6.012], [3.65, 2.209, 5.735], [4.441, 8.19, 12.739], [7.318, 10.788, 24.886], [2.07, 3.777, 24.904], [7.458, 9.035, 20.873], [2.071, 10.781, 24.892], [4.514, 7.274, 24.953], [2.173, 4.467, 17.74], [5.943, 3.777, 23.412], [9.758, 3.781, 24.95], [7.318, 3.784, 24.88], [0.698, 10.782, 23.42], [9.76, 7.284, 24.944], [0.007, 1.841, 18.692], [8.852, 5.596, 18.902], [6.184, 10.587, 21.362], [3.64, 4.115, 21.243], [4.914, 3.971, 19.627], [7.748, 5.305, 20.705], [2.07, 7.284, 24.902], [4.514, 3.772, 24.948], [0.7, 3.783, 23.429], [2.36, 5.655, 20.839], [8.673, 3.439, 20.812], [10.083, 5.532, 23.134], [4.907, 7.311, 19.418], [2.107, 9.029, 22.94], [0.815, 10.893, 21.288], [6.177, 5.663, 19.454], [3.474, 8.233, 18.173], [7.355, 9.031, 22.935], [10.1, 2.008, 20.642], [10.081, 9.033, 23.128], [1.098, 8.638, 19.049], [2.11, 5.534, 22.947], [8.613, 9.032, 24.517], [3.362, 2.024, 24.525], [6.94, 1.901, 20.844], [0.843, 7.252, 21.29], [7.356, 5.539, 22.931], [2.942, 2.096, 20.884], [4.513, 10.774, 24.95], [5.692, 2.336, 13.432], [9.76, 10.782, 24.943], [8.61, 2.032, 24.514], [7.353, 2.032, 22.928], [2.436, 6.217, 16.675], [3.385, 7.47, 20.769], [10.082, 2.035, 23.13], [4.827, 2.025, 23.128], [3.269, 10.627, 20.538], [6.032, 7.594, 21.195], [4.832, 5.528, 23.137], [3.362, 9.024, 24.526], [6.25, 3.919, 21.324], [2.092, 9.168, 20.785], [8.61, 5.532, 24.517], [9.318, 5.406, 16.95], [5.944, 10.778, 23.418], [0.995, 3.451, 21.259], [10.194, 10.072, 16.973], [4.889, 2.074, 20.335], [2.106, 2.037, 22.94], [4.83, 9.026, 23.135], [6.815, 2.922, 19.025], [7.32, 7.283, 24.896], [8.64, 7.207, 20.911], [0.701, 7.282, 23.425], [5.949, 7.278, 23.422], [3.365, 5.525, 24.53], [10.171, 7.172, 19.498], [8.646, 9.041, 19.026], [2.814, 3.06, 19.068], [7.535, 8.977, 16.726], [0.46, 1.062, 17.072], [5.908, 9.286, 14.827], [5.401, 7.193, 16.677], [8.571, 11.166, 20.774], [6.283, 8.942, 18.955], [6.164, 6.692, 13.866], [2.385, 0.781, 17.038], [-0.022, 7.065, 17.381], [7.97, 6.641, 15.86], [1.125, 5.641, 19.283], [4.007, 1.04, 15.146], [1.923, 7.818, 17.309], [2.45, 4.896, 10.818], [7.489, 9.569, 18.103], [4.782, 1.517, 17.431], [6.651, 2.623, 17.248], [9.306, 4.8, 13.148], [6.525, 7.693, 15.508], [8.857, 6.358, 12.712], [1.904, 8.79, 15.946], [3.036, 3.08, 16.34], [5.53, 3.918, 17.102], [0.394, 4.261, 17.067], [9.42, 4.682, 14.865], [5.712, 0.863, 14.252], [-0.059, 1.888, 15.701], [3.569, 1.662, 16.536], [3.688, 5.565, 19.047], [6.712, 1.355, 15.606], [8.112, 3.462, 16.776], [7.384, 11.084, 18.125]]}, "run_times": ["melt and quench of 2 cells with the learned potential PET-MAD, 64 runs (175 atoms): 2,249 to 5,786 s each on 4 vCPUs (AMD EPYC, Intel Xeon).", "r²SCAN relaxation, 127 runs (175 atoms): 171 to 1,363 s each on 16 vCPUs (AMD EPYC, Intel Xeon).", "HSE06 single point, 3 runs (175 atoms): 626 to 751 s each on 16 vCPUs (AMD EPYC).", "r²SCAN relaxation (175 atoms): 1,046 s on 16 vCPUs (Intel Xeon)."]}